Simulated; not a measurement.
{"formula": "C4H14Cl2N2O", "space_group": "C2/c", "property": "spin–orbit splittings at the band edges", "method": {"name": "r²SCAN with spin–orbit coupling", "program": "dft", "known_error": "In our tests on 11 semiconductors with no atom heavier than tellurium, r²SCAN's split-off energies were typically 5% under the measured ones (in Carrier and Wei, arXiv:cond-mat/0403409), while its gaps are usually too narrow, and its spin splittings have had only one test against measurement (Sakano et al., arXiv:1205.3005)."}, "notes": ["The bands, and so the gap, were made self-consistent with spin–orbit coupling, with no atom moved.", "The crystal has an inversion, which with time reversal keeps every level twofold, so no band's spins are split.", "Coordinates of k are in the reciprocal axes of the conventional cell.", "The remaining notes are on the crystal's structure and ground state.", "In a crystal of molecules, the gap in r²SCAN+rVV10 was typically 35 to 45% narrower than by G₀W₀ in our tests."], "values": {"r²SCAN_gap_without_the_coupling_eV": 5.95, "r²SCAN_gap_with_the_coupling_eV": 5.94, "valence_top_at": "zone-boundary point k = (0.5, 0.5, 0)", "conduction_bottom_at": "Γ", "valence_spin_splitting_meV": 0, "valence_spin_splitting_coefficient_α_eV_Å": 0, "conduction_spin_splitting_meV": 0, "conduction_spin_splitting_coefficient_α_eV_Å": 0}, "structure": {"cell": {"a": 10.274, "b": 6.029, "c": 13.251, "beta": 104.65}, "sites": [["C", "8f", 0.0192, 0.2268, 0.4748], ["C", "8f", 0.1195, 0.1089, 0.5611], ["H", "8f", 0.0191, -0.0023, 0.3575], ["H", "8f", 0.059, 0.3078, 0.9961], ["H", "8f", 0.0762, 0.4624, 0.7664], ["H", "8f", 0.0686, 0.3482, 0.4364], ["H", "8f", 0.1217, 0.1533, 0.1618], ["H", "8f", 0.1659, 0.2247, 0.6229], ["H", "8f", 0.1971, 0.0265, 0.5316], ["O", "4e", 0, 0.4363, 0.25], ["N", "8f", 0.0507, 0.0676, 0.1066], ["Cl", "8f", 0.1953, 0.1358, 0.8316]], "relaxed_in": "r²SCAN+rVV10", "starting_structure": "a measured one from the Crystallography Open Database"}, "ground_state": {"method": "r²SCAN+rVV10", "program": "dft", "energy_above_hull_meV_per_atom": 106, "magnetic_order": "none"}, "notes_on_the_results": {"notes": ["Without the coupling, neither edge is a threefold level that lies clear of the other bands, so no split-off energy is given."]}, "run_times": {"this_property": ["r²SCAN single point (46 atoms, 24 k-points): 12 s on 4 vCPUs (AMD EPYC).", "r²SCAN single point (46 atoms, 96 k-points): 8 s on 16 vCPUs (AMD EPYC).", "r²SCAN single point with band energies, 2 runs (46 atoms, 24 k-points): 8 s (bands at 30 k-points) and 11 s (bands at 64 k-points) on 16 vCPUs (AMD EPYC).", "r²SCAN+SOC single point with band energies (46 atoms, 24 k-points, with a search for the band edges over many further k-points): 20 s on 16 vCPUs (AMD EPYC).", "Together these used 13 vCPU-minutes."]}}